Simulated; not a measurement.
{"formula": "Ge2SbO6", "space_group": "C2/c", "property": "relaxed structure and formation energy", "method": {"name": "r²SCAN", "program": "dft", "known_error": "On oxides and halides in our tests, it missed measured formation enthalpies by 0.07 eV per atom and volumes by 1% on average. Its competing phases and elements may have used any of our builds. Put on one zero, their energies agreed within 0.13 meV per atom in nine of ten, but about one magnetic run in fifty ended in another state."}, "notes": ["A learned potential took the relaxation's first steps, and DFT finished it. No distortion of lower symmetry was looked for, except any that an order of spins or orbitals brings, so the crystal may be unstable against one.", "The values with spin–orbit coupling rest on a further run, with no atom moved. All the others leave it out.", "The hull is built from a list of measured and predicted phases of these elements, in the same method. Most of those were relaxed by a learned potential and then loosely by DFT, which in a few left the potential's cell as it was.", "The states at the Fermi level are averaged over about 0.1 eV.", "A label such as O1 counts that element's sites, in the structure's order.", "Our list of phases has no other structure of this formula, so none was compared.", "The relaxed crystal is itself among the listed phases, one from the Materials Project."], "caution": "Some of these results are doubtful; see the notes after them.", "values": {"formation_energy_eV_per_atom": -1.534, "energy_above_hull_meV_per_atom": 177, "cohesive_energy_eV_per_atom": 4.57, "band_gap_eV": 0.0, "states_at_fermi_level_per_eV_per_atom": 0.09, "unenhanced_sommerfeld_coefficient_mJ_per_K2_per_mol_of_atoms": 0.21, "density_g_per_cm3": 4.78, "volume_Å3_per_atom": 14.01, "magnetic_order": "none", "formation_energy_with_spin_orbit_eV_per_atom": -1.529, "band_gap_with_spin_orbit_eV": 0.0, "states_at_fermi_level_with_spin_orbit_per_eV_per_atom": 0.09, "dimensions_of_bonding": 3, "is_polar": false, "nearest_neighbours_Å": {"Ge–O": 1.74, "Sb–O": 2.01}, "neighbours": {"Ge": "4 O (2 at 1.74, 1 at 1.75 and 1 at 1.80 Å) [GeO₄ tetrahedron]", "Sb": "6 O (2 at 2.01, 2 at 2.14 and 2 at 2.26 Å) [SbO₆ octahedron, uneven bonds, angles 73 to 108°]", "O1": "1 Ge at 1.80 Å and 2 Sb at 2.14 and 2.26 Å", "O2": "2 Ge at 1.74 and 1.75 Å (136° apart)", "O3": "1 Ge at 1.74 Å and 1 Sb at 2.01 Å (Ge–O–Sb 136°)"}, "shortest_distances_of_other_pairs_Å": {"Ge–Ge": 3.23, "Ge–Sb": 3.44, "Sb–Sb": 3.54}, "lowest_mixture_of_other_formulas": [{"formula": "GeO2", "space_group": "P4_2/mnm", "share_of_atoms": 0.667, "formation_energy_eV_per_atom": -1.818, "structure_is_from": "the Materials Project"}, {"formula": "SbO2", "space_group": "C2/c", "share_of_atoms": 0.333, "formation_energy_eV_per_atom": -1.499, "structure_is_from": "the Materials Project"}], "energy_above_that_mixture_meV_per_atom": 177}, "structure": {"cell": {"a": 10.108, "b": 9.346, "c": 5.695, "beta": 110.37}, "sites": [["Ge", "8f", 0.1947, 0.082, 0.2391], ["Sb", "4e", 0, 0.3871, 0.25], ["O", "8f", 0.1163, 0.4355, 0.6342], ["O", "8f", 0.1296, 0.0203, 0.4677], ["O", "8f", 0.1444, 0.2602, 0.1864]], "relaxed_in": "r²SCAN", "before_relaxation": {"source": "a calculated one from the Materials Project", "space_group": "C2/c", "cell": {"a": 10.352, "b": 9.43, "c": 5.745, "beta": 108.91}, "sites": [["Ge", "8f", 0.201, 0.082, 0.2573], ["Sb", "4e", 0, 0.3851, 0.25], ["O", "8f", 0.1132, 0.4351, 0.6269], ["O", "8f", 0.1384, 0.0255, 0.494], ["O", "8f", 0.1442, 0.2576, 0.1905]]}}, "notes_on_the_results": {"notes": ["Through its 4 O, Ge shares corners with 2 Ge (Ge–O–Ge 136°) and 3 Sb. Through its 6 O, Sb shares edges with 2 Sb, and corners with 6 Ge.", "The formation energy is relative to diamond Ge, rhombohedral Sb and O₂ molecules.", "No moments survive from a start with parallel spins.", "It has no gap, as the valence and conduction bands overlap, by at least 0.60 eV.", "With spin–orbit coupling it has no gap, as the valence and conduction bands overlap by at least 0.60 eV. Without it there is none, as they overlap by at least 0.60 eV. The two overlaps come from different k-points, so a change in them needn't all be the coupling's.", "By the formula's charges, its Sb has a partly filled s shell, so in the real crystal those ions may split into two valences and open a gap. In our tests BaBiO₃, SrBiO₃ and BiO₂ were metals with one Bi site, but had gaps in lower forms with two."]}, "run_times": {"relaxation_and_ground_state": ["The learned potential PET-MAD, first guess at the structure, which DFT may not use (18 atoms): 11 s on 4 vCPUs (AMD EPYC).", "r²SCAN single point, 2 runs (18 atoms): 10 s (75 k-points, light settings) and 23 s (36 k-points, spin-polarised) on 4 vCPUs (AMD EPYC).", "r²SCAN single point, 2 runs (18 atoms): 8 s (75 k-points, spin-polarised, light settings) and 19 s (405 k-points) on 16 vCPUs (AMD EPYC).", "r²SCAN relaxation (18 atoms, 168 k-points, 8 steps): 14 s on 16 vCPUs (AMD EPYC).", "r²SCAN single point with band energies, 2 runs (18 atoms, 175 k-points): 10 s (bands at 10 k-points) and 18 s (bands at 264 k-points) on 16 vCPUs (AMD EPYC).", "r²SCAN single point with density of states (18 atoms, 75 k-points, 600-point k-mesh for the density of states): 13 s on 16 vCPUs (AMD EPYC).", "r²SCAN+SOC single point with density of states (18 atoms, 75 k-points, 600-point k-mesh for the density of states): 34 s on 16 vCPUs (AMD EPYC).", "r²SCAN+SOC single point with band energies (18 atoms, 75 k-points, bands at 11 k-points): 19 s on 16 vCPUs (AMD EPYC).", "Together these used 39 vCPU-minutes."]}}